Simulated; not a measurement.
{"what": "the Ti 2p, Hf 4f and O 1s XPS lines at a defect", "defect": "a vacancy of O", "place": "2.1 Å from the electrode's outer plane at interface 2", "stack": "amorphous HfO₂ between TiN(001) electrodes with 5.2 more O per nm²", "series": ["XPS lines: A vacancy of O, in a stack of amorphous HfO₂ between TiN(001) electrodes with 5.2 more O per nm², by its depth", "XPS lines: A vacancy of O at the interface, for amorphous HfO₂ between electrodes, by the electrode"], "model": "The clean cell has 301 atoms and an area of 116 Å², with sides of 10.8 and 10.8 Å. It repeats the electrode and the oxide with no vacuum, so it's a shorted capacitor with two interfaces, whose outer planes of metal are 20.0 Å apart. The electrode is 5 atomic planes of rock-salt TiN(001). It has r²SCAN's lattice. The oxide has 6 O atoms beyond its formula for each interface. So thin a glass lies partly in layers along the electrodes. In r²SCAN this glass's bands lie about 0.3 eV higher in its middle than near its faces, which a charged defect feels. The learned potential PET-MAD melted the oxide and cooled it over 19 ps to its bulk's density, with springs that kept the electrode whole and the layers from mixing. r²SCAN took the lowest of 3 such stacks, tried 14 local disturbances on it (none of the last round lowered it by over 0.06 eV), and relaxed its atoms and period. It is one model, and a real interface has many structures. A barrier comes from a straight line through the oxide's inner potentials, extended towards the metal, though in a glass they can bend. ", "method": "XPS binding energies by ΔSCF in VASP 6.6.1, with plane waves to 420 eV and PAW potentials, in the meta-GGA r²SCAN, the meta-GGA LAK and the GGA PBEsol, each self-consistent. A binding energy is the total energy with one core electron taken from one atom, less the ground state's, with the atoms held. The valence electrons relax about the hole. The hole is spherical and has no spin, and the other core electrons are frozen, so there are no multiplets, spin–orbit splittings, satellites or widths. The structures were relaxed beforehand in our DFT code's r²SCAN. The runs have the one k-point (¼, ¼, 0), 0.2 eV of Gaussian smearing and no spin. The electron goes to the Fermi level, so the cell stays neutral. The hole's periodic images are removed by this study's own model of a Gaussian charge between grounded plates, with the oxide's calculated optical permittivity. The metal's electrons screen the hole, partly on its own atom, whose gain is counted in the bands within about 1 eV of the Fermi level. Holes are made only in the metal and within about 5.5 Å of it, since in so small a cell a further one and its images can pull the oxide's conduction band down to the Fermi level. The defect has the lowest form that a search found near its site, from starts that were built by rule or proposed by learned potentials. It's named as it was built, and its bonds show what it became. Only a few of the added and near atoms have a hole. Most near ones were picked for a bond to an added atom or for the largest change of their potential in our DFT code, so they aren't typical. The Fermi level sets its charge. Its own images are removed by that model too, with the static permittivity and a charge that is fitted to the far atoms' levels. The PAW files are Hf_sv_GW, N, O and Ti_sv. Where mixing didn't settle, a run went on by direct minimisation, and any error from FEXCP is that first try's.", "known_errors": "Against measurements, this study's HSE06 values (r²SCAN's at metals) were off on average by 0.32 eV (28.4%) in 55 shifts of atoms at interfaces or defects (with the right sign in 50 of the 51 of 0.3 eV or more), 0.33 eV (12.1%) in 16 shifts between layers (with the right sign in 16 of the 16 of 0.3 eV or more) and 0.42 eV (42% of a typical shift of 1 eV) in 38 lines counted from another element's or from a metal's Fermi level. Our marks are 25% with nine right signs in ten for each of the first two groups, and 0.5 eV for the third. By those, the first misses. Without GeO₂'s values, whose miss led us to change Ge's PAW file, the first group was 0.29 eV (26.6%) off, and the first misses. 49 more measured values have no calculated one. A measured peak's assignment to a bonding is itself often inferred, and some were measured on another shell, as Ga's and Ge's 3d. Of the shifts in the first two groups, O's 12 were 0.50 eV (32.1%) off. As a test of the frozen core, HSE06's shifts between gas molecules were set against all-electron ΔSCF in PySCF: Ti 2p was, in one shift, 0.29 eV (7%) too large; Hf 4f was, on average over 3 shifts, 0.29 eV (21%) too large; O 1s was, on average over 15 shifts, 0.02 eV (1%) off. The oxide's binding energies include this model's interface dipole, and are probably too high: against 18 measurements, such stacks' barriers for electrons in our DFT code's HSE06 were 0.8 eV off on average (25%) with oxidised interfaces and 1.3 eV (42%) with stoichiometric ones, mostly too low. In r²SCAN, in two stacks on Ru, a 4 × 4 mesh of k-points lowered the metal's line by 0.12 to 0.13 eV, which can be most of a metal atom's shift, and six of the oxide's by up to 0.06 eV (6% of a shift of 1 eV). In four stacks, twice the area moved eight of the oxide's lines by −0.07 to +0.12 eV. It raised most those whose hole draws part of an electron into the oxide, as happens where the barrier is low. ", "notes": ["With the defect, O271 lies 1.9 Å from its own site in the clean stack; O271 has moved onto the site of O248; 5 bonds beyond the defect's own atoms have formed or broken, so the changes include a rearrangement of the stack.", "In r²SCAN this glass's bands lie about 0.3 eV higher in its middle than near its faces, which a charged defect feels. "], "conventions": "A shift is positive where the binding energy is higher, and counts from a layer's mean line in the clean stack: Ti 2p from that of the electrode and Hf 4f and O 1s from that of the amorphous HfO₂. A mean line is that of the layer's regular inner atoms, with their mean initial state and the mean screening of up to three of them. In the oxide they are those 3 to 5.5 Å from the metal, which screens them more than it would a thick film, and so unevenly that this zero is uncertain by a few tenths of an eV. A shift's initial-state part is that of the core's Kohn–Sham level in the ground state, and its final-state part is the rest, which comes from how the hole is screened. Each binding energy is calculated as a difference from the same line in a gas, and put on an absolute scale by the measured Ti 2p₃/₂ at 465.4 eV in TiCl₄ (as given in Kahk, Faraday Discuss., 236, 364, 2022) and O 1s at 539.9 eV in H₂O (as given in Huang, J. Chem. Theory Comput., 20, 7990, 2024). A shift uses no measured value. Bader charges are our DFT code's, in r²SCAN, without the hole. Atoms keep their numbers in the clean stack. A depth counts from the plane that divides two layers, which an interface's own atoms can lie on either side of. Added atoms follow the last. A change is an atom's binding energy with the defect, less its own in the clean stack. Places in Å count from the defect's centre, with z across the layers.", "mean_lines_of_the_clean_stack": [{"line": "Ti 2p", "layer": "electrode", "inner_atoms": 13, "of_which_a_hole_counts_in_the_mean": 1, "shift_eV": "the zero", "Ti 2p₃/₂ binding energy from the Fermi level, eV": {"r²SCAN": 455.06, "LAK": 454.93, "PBEsol": 455.51}, "standard_deviation_of_their_initial_state_shifts_in_PBEsol_eV": 0.03}, {"line": "Hf 4f", "layer": "amorphous HfO₂", "inner_atoms": 15, "of_which_a_hole_counts_in_the_mean": 3, "shift_eV": "the zero", "Hf 4f binding energy from the Fermi level, less that of gaseous HfF₄ from the vacuum, eV": {"r²SCAN": -8.79, "LAK": -8.65, "PBEsol": -8.79}, "standard_deviation_of_their_initial_state_shifts_in_PBEsol_eV": 0.24, "part of the line that is screening by the other layers, in the continuum model, eV": -0.33}, {"line": "O 1s", "layer": "amorphous HfO₂", "inner_atoms": 31, "of_which_a_hole_counts_in_the_mean": 3, "shift_eV": "the zero", "O 1s binding energy from the Fermi level, eV": {"r²SCAN": 530.04, "LAK": 530.01, "PBEsol": 530.18}, "standard_deviation_of_their_initial_state_shifts_in_PBEsol_eV": 0.27, "part of the line that is screening by the other layers, in the continuum model, eV": -0.31}], "the_same_atoms_in_the_clean_stack": [{"atom": "Ti6", "place": "0.3 Å outside the electrode's outer plane at interface 2", "bonds_angstrom": {"O248": 1.822, "N3": 2.094, "N1": 2.113, "N4": 2.145, "N16": 2.203, "N28": 2.44}, "bader_charge": 2.06, "Ti 2p shift, eV": {"r²SCAN": 1.05, "LAK": 1.1, "PBEsol": 0.9}, "parts_of_PBEsol's_shift_eV": {"initial_state": 0.68, "final_state": 0.22}, "Ti 2p₃/₂ binding energy from the Fermi level, eV": {"r²SCAN": 456.11, "LAK": 456.03, "PBEsol": 456.4}}, {"atom": "Hf146", "place": "2.7 Å into the amorphous HfO₂ from the electrode's outer plane at interface 2", "bonds_angstrom": {"O276": 2.082, "O300": 2.123, "O271": 2.13, "O248": 2.169, "O185": 2.198, "O232": 2.231, "O156": 2.254, "N3": 2.763}, "bader_charge": 2.7, "Hf 4f shift, eV": {"r²SCAN": 0.12, "LAK": 0.16, "PBEsol": 0.09}, "parts_of_PBEsol's_shift_eV": {"initial_state": 0.24, "final_state": -0.15}, "Hf 4f binding energy from the Fermi level, less that of gaseous HfF₄ from the vacuum, eV": {"r²SCAN": -8.67, "LAK": -8.49, "PBEsol": -8.7}, "its_gain_of_electrons_with_the_hole_in_r²SCAN": 0.06}, {"atom": "O271", "place": "4.4 Å into the amorphous HfO₂ from the electrode's outer plane at interface 2", "bonds_angstrom": {"Hf133": 2.081, "Hf146": 2.13, "Hf177": 2.24, "Hf279": 2.28}, "bader_charge": -1.36, "O 1s shift, eV": {"r²SCAN": 0.39, "LAK": 0.38, "PBEsol": 0.39}, "parts_of_PBEsol's_shift_eV": {"initial_state": 0.37, "final_state": 0.02}, "O 1s binding energy from the Fermi level, eV": {"r²SCAN": 530.43, "LAK": 530.39, "PBEsol": 530.58}, "its_gain_of_electrons_with_the_hole_in_r²SCAN": 0.0}], "with_the_defect": [{"place": "2.1 Å into the amorphous HfO₂ from the electrode's outer plane at interface 2", "new_bonds_angstrom": {"Hf133–O186": 2.36, "Hf168–O259": 2.25}, "broken_bonds_angstrom": {"Hf168–O289": 2.88, "Hf177–O271": 3.69, "Hf203–O243": 2.95, "O271–Hf279": 4.14}, "atoms_with_a_hole": [{"atom": "Ti6", "which": "2.3 Å from the defect's centre", "place": "in the electrode's outer plane at interface 2", "bonds_angstrom": {"N28": 1.974, "N1": 2.054, "N3": 2.102, "N16": 2.122, "N4": 2.137}, "bader_charge": 1.92, "Ti 2p shift, eV": {"r²SCAN": 0.38, "LAK": 0.41, "PBEsol": 0.29}, "parts_of_PBEsol's_shift_eV": {"initial_state": 0.33, "final_state": -0.04}, "Ti 2p₃/₂ binding energy from the Fermi level, eV": {"r²SCAN": 455.44, "LAK": 455.34, "PBEsol": 455.8}, "change_eV": {"r²SCAN": -0.67, "LAK": -0.69, "PBEsol": -0.61}, "parts_of_PBEsol's_change_eV": {"initial_state": -0.35, "final_state": -0.26}}, {"atom": "Hf146", "which": "2.1 Å from the defect's centre", "place": "2.5 Å into the amorphous HfO₂ from the electrode's outer plane at interface 2", "bonds_angstrom": {"O271": 1.963, "O276": 2.106, "O232": 2.12, "O300": 2.132, "O185": 2.193, "O156": 2.203, "N3": 2.566}, "bader_charge": 2.68, "Hf 4f shift, eV": {"r²SCAN": -0.12, "LAK": -0.08, "PBEsol": -0.14}, "parts_of_PBEsol's_shift_eV": {"initial_state": 0.0, "final_state": -0.14}, "Hf 4f binding energy from the Fermi level, less that of gaseous HfF₄ from the vacuum, eV": {"r²SCAN": -8.9, "LAK": -8.73, "PBEsol": -8.93}, "its_gain_of_electrons_with_the_hole_in_r²SCAN": 0.17, "change_eV": {"r²SCAN": -0.23, "LAK": -0.24, "PBEsol": -0.23}, "parts_of_PBEsol's_change_eV": {"initial_state": -0.23, "final_state": 0.0}}, {"atom": "O271", "which": "0.8 Å from the defect's centre", "place": "2.8 Å into the amorphous HfO₂ from the electrode's outer plane at interface 2", "bonds_angstrom": {"Hf146": 1.963, "Hf133": 1.968}, "bond_angles_degrees": [132], "bader_charge": -1.3, "O 1s shift, eV": {"r²SCAN": -0.3, "LAK": -0.24, "PBEsol": -0.36}, "parts_of_PBEsol's_shift_eV": {"initial_state": -0.19, "final_state": -0.17}, "O 1s binding energy from the Fermi level, eV": {"r²SCAN": 529.74, "LAK": 529.77, "PBEsol": 529.82}, "its_gain_of_electrons_with_the_hole_in_r²SCAN": 0.0, "change_eV": {"r²SCAN": -0.69, "LAK": -0.62, "PBEsol": -0.76}, "parts_of_PBEsol's_change_eV": {"initial_state": -0.56, "final_state": -0.2}}], "near_atoms_angstrom": {"O271": [0.1, -0.12, -0.78], "Hf146": [0.45, -2.03, -0.46], "Ti6": [-0.19, 0.27, 2.26], "Hf133": [0.96, 1.19, -1.96], "O232": [2.34, -1.41, 0.26], "N3": [0.22, -1.78, 2.09], "O296": [1.76, 2.2, -0.27], "O185": [-1.62, -2.39, 0.18], "N1": [1.82, 0.72, 2.21], "N4": [-2.28, -0.13, 2.19], "O153": [-0.56, 2.4, -2.12], "N16": [-0.64, 2.34, 2.2], "O276": [-0.71, -2.54, -2.14], "Ti19": [1.11, 2.88, 1.45], "Ti5": [2.29, -1.42, 2.11], "O301": [-2.7, 2.16, 0.15], "O299": [2.8, -0.25, -2.05]}, "PBEsol's initial-state changes of the near atoms' lines, with no hole, eV": {"O271 1s": -0.56, "Hf146 4f": -0.23, "Ti6 2p": -0.35, "Hf133 4f": -0.16, "O232 1s": -0.01, "N3 1s": 0.22, "O296 1s": 0.04, "O185 1s": 0.04, "N1 1s": 0.13, "N4 1s": 0.09, "O153 1s": 0.18, "N16 1s": 0.09, "O276 1s": 0.42, "Ti19 2p": 0.04, "Ti5 2p": -0.01, "O301 1s": 0.03, "O299 1s": 0.34}}], "agreement_of_the_functionals_on_the_changes": {"margin": 0.1, "all methods": {"on_each_atom's_sign": {"agree": 3, "disagree": 0}, "on_each_pair's_order": {"agree": 2, "disagree": 0, "too_close_to_tell": 1}}, "LAK against r²SCAN": {"on_each_atom's_sign": {"agree": 3, "disagree": 0}, "on_each_pair's_order": {"agree": 2, "disagree": 0, "too_close_to_tell": 1}, "mean_difference": 0.0133, "mean_absolute_difference_as_percent_of_the_mean_size": 6.3, "mean_absolute_difference_in_changes_between_atoms_as_percent_of_their_mean_size": 19.6}, "PBEsol against r²SCAN": {"on_each_atom's_sign": {"agree": 3, "disagree": 0}, "on_each_pair's_order": {"agree": 2, "disagree": 0, "too_close_to_tell": 1}, "mean_difference": -0.00333, "mean_absolute_difference_as_percent_of_the_mean_size": 8.2, "mean_absolute_difference_in_changes_between_atoms_as_percent_of_their_mean_size": 28.3}}, "median minutes for one hole on 32 CPUs, with each functional starting from the last one's orbitals": {"PBEsol": 15.5, "r²SCAN": 10.2, "LAK": 9.5}, "run_times": ["single points of the ground state in VASP, in PBEsol, then r²SCAN, then LAK, 2 runs (300 to 301 atoms): 2,748 to 3,814 s each on 32 vCPUs (AMD EPYC).", "single points with a core hole in VASP, in PBEsol, then r²SCAN, then LAK, 13 runs (300 to 301 atoms): 1,152 to 3,103 s each on 32 vCPUs (AMD EPYC, Intel Xeon)."]}